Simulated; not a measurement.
{"what": "Modifying a surface, as before an etch: added Br, on bare NiAl(110)", "coverage": "8 Br atoms in the cell, which is 8.7 per nm², or 1 for each (1×1) cell of the unreconstructed face", "series": "The coverage changes, through 1, 4, 8, 12 and 16 in the cell.", "method": "Plane-wave PAW DFT in our DFT code, with a smooth cutoff centred on 570 eV, a Γ-centred 3×3 mesh, a dipole correction, and Gaussian smearing of 0.2 eV, extrapolated to zero. Slabs and gases were relaxed in r²SCAN+rVV10. RPBE and rev-vdW-DF2 are single points on the r²SCAN+rVV10 structures and lattice, and of those only rev-vdW-DF2 has dispersion. The cell keeps the untreated lattice, so a modified layer can be strained. Energies have no zero-point, thermal or spin–orbit terms, and none is a barrier. Each slab's energy had a search for lower electronic states, spin-polarised ones included. Each gas is the lowest of a few shapes, in each functional's own lowest spin, which needn't be the measured ground state.", "starting_surface": "Al₃₂Ni₃₂, over 92.4 Å². The slab was cut from the bulk crystal, with 4 atomic layers. The lowest 2 are held at the bulk's places.", "search": "Basin hopping with short anneals, on the learned potentials PET-MAD-XS and PET-MAD-S (1.6), which have no spin, tried 12,988 structures, with the added atoms on the surface, in its bonds and beneath it. The lowest structures at a lower coverage (repeated at other sites) and with other added elements were also tried here, first on a learned potential. The surface's own atoms could move, but none was added or lost. A structure didn't count if a molecule had come off, if two like added atoms had bonded, if one lay among the held atoms, or if it stood over 6 Å above the starting top. DFT calculated 16 of them and relaxed 3, with PET-MAD-S choosing the optimiser's steps. DFT ranked them without spin, apart from the few that had a search for lower states, and then tried 10 of the others again with spin. The lowest in this cell needn't be the real surface's form, nor one that it can reach.", "known_errors": "This kind's check against measurements passed for structures, and missed for energies and levels. In r²SCAN+rVV10, 25 bond lengths of adatoms on metals, Si and Ge were off by a mean 1.3% (0.03 Å), and the commonest site was right in all 30 layers, though for I on Ni(100) the lowest structure was a rebuilt one, and not the measured overlayer. It overbound H, O, Cl and I on metals by a mean 12% of the bond to the free atom (0.41 eV in 14 cases, against a mark of 8%), and by 28% in the four with a halogen. On those 14, rev-vdW-DF2 erred by 12% and RPBE by 5%. They take the lowest calculated coverage, which can be below the measured one. In r²SCAN+rVV10, eight changes of a work function, ionisation energy or electron affinity were off by a mean 38% (0.51 eV, against a mark of 25%), and 11 of 12 measured signs were right. The largest error was 87% (2.6 eV), for O on diamond, where the search found a rebuilt layer that the real surface needn't have. Against nine measured enthalpies of reactions among main-group gases, the bare electronic energies were off by a mean 2% (0.16 eV) in r²SCAN+rVV10, 8% in RPBE, 5% in rev-vdW-DF2 and 2% in HSE06. Against four of tungsten's fluorides, which also lack spin–orbit coupling, r²SCAN+rVV10 overbound by a mean 7% (0.9 eV). Removal energies haven't been checked against measurements, and aren't etch rates. They can jump by several eV between coverages, with how well the hole heals. Of about 1,600 whose remaining atoms another calculation also reached, a fifth were over 10% lower with the rest in its lowest known form. RPBE's removal energies can be far below the others'. In one test each on Si, TiN and HfO₂, relaxing the slabs in RPBE at its own volume raised them by 1, 5 and 19% (up to 0.65 eV), which closed under a fifth of that difference. A second search, twice as hard and from another seed, ended over 0.05 eV a cell above or below the first in 3 of 78 plain overlayers, and in 33 of 76 rebuilt layers. Those 33 differed by a median 3% of the mean reaction energy (0.04 eV), and four by over 10%. On the same structures and one k-point, VASP differed from our DFT code by a mean 0.7% in both 173 reaction energies (0.01 eV) and 100 removal energies (0.03 eV).", "lowest_structure_in_r²SCAN+rVV10": "The added atoms lie on the surface, and break none of its back bonds.", "reaction_energies_eV (negative is downhill)": [{"reaction": "1/2 Br₂(g) → Br(surface)", "mean_from_the_starting_surface": {"r²SCAN+rVV10": -1.9, "RPBE": -1.13, "rev-vdW-DF2": -1.68}, "methods_on_its_sign": "they agree", "mean_from_4_to_8_in_the_cell": {"r²SCAN+rVV10": -1.84, "RPBE": -1.03, "rev-vdW-DF2": -1.65}}, {"reaction": "Br(g) → Br(surface)", "mean_from_the_starting_surface": {"r²SCAN+rVV10": -3.07, "RPBE": -2.25, "rev-vdW-DF2": -2.92}, "methods_on_its_sign": "they agree"}, {"reaction": "HBr(g) → Br(surface) + 1/2 H₂(g)", "mean_from_the_starting_surface": {"r²SCAN+rVV10": -1.38, "RPBE": -0.66, "rev-vdW-DF2": -1.23}, "methods_on_its_sign": "they agree"}], "taking_off_an_atom": {"about": "The energy to take one atom of the surface into the gas, alone or with ligands from within 5 Å. PET-MAD-S ranked up to 12 unlike atoms that have enough within that reach, mostly with only their own and the nearest others, and DFT relaxed what the easiest of those left behind. That had no further search, so each value is an upper bound on its reaction's energy in this cell. A lone atom was taken from a modified site. Bonds and moves are net changes, since a like atom can drop into the hole. Only these products were tried.", "from_this_surface": [{"leaves_as": "Ni(g)", "its_unpaired_electrons_in_r²SCAN+rVV10": 2, "energy_eV": {"r²SCAN+rVV10": 5.36, "RPBE": 4.66, "rev-vdW-DF2": 5.45}, "methods_on_the_sign": "they agree", "bonds_cut": {"Ni–Ni": 1, "Al–Ni": 6, "Ni–Br": 1}, "atoms_tried": 1, "largest_move_of_the_rest_Å": 0.25}, {"leaves_as": "NiBr₂(g)", "its_unpaired_electrons_in_r²SCAN+rVV10": 2, "energy_eV": {"r²SCAN+rVV10": 4.23, "RPBE": 2.37, "rev-vdW-DF2": 4.3}, "methods_on_the_sign": "they agree", "bonds_cut": {"Ni–Br": 3, "Al–Br": 4, "Al–Ni": 6, "Ni–Ni": 1}, "net_bonds_gained_by_the_rest": {"Ni–Br": 1, "Al–Br": -3}, "its_ligands": "It had 1 of its 2 ligands, but by the net change it left 1 of those behind, and took 2 from other atoms.", "atoms_tried": 1, "largest_move_of_the_rest_Å": 1.71}, {"leaves_as": "AlBr₃(g)", "its_unpaired_electrons_in_r²SCAN+rVV10": 0, "energy_eV": {"r²SCAN+rVV10": 2.62, "RPBE": 0.0, "rev-vdW-DF2": 2.17}, "methods_on_the_sign": "too near zero to tell", "bonds_cut": {"Al–Ni": 6, "Ni–Br": 3, "Al–Br": 4}, "net_bonds_gained_by_the_rest": {"Ni–Br": 2, "Al–Br": -5}, "its_ligands": "It had 2 of its 3 ligands, and took 1 from other atoms.", "atoms_tried": 1, "largest_move_of_the_rest_Å": 1.97}], "from_the_starting_surface": [{"leaves_as": "Ni(g)", "its_unpaired_electrons_in_r²SCAN+rVV10": 2, "energy_eV": {"r²SCAN+rVV10": 5.87, "RPBE": 5.21, "rev-vdW-DF2": 5.91}, "methods_on_the_sign": "they agree", "bonds_cut": {"Al–Ni": 6}, "atoms_tried": 1, "largest_move_of_the_rest_Å": 0.11}]}, "the_modified_layer": {"about": "All in r²SCAN+rVV10, as means over each group. For the surface's own atoms, two numbers are the values before and after the modification. Bonds are judged by distance. A back bond joins two of the starting surface's atoms, other than H and terminal groups, and counts as broken once it's 25% longer or another atom has gone into it. ICOHP (more negative for a stronger covalent bond, and not a bond energy) and the bond order ICOBI come from our DFT code's own, still provisional projection, and compare only between bonds of the same elements. Bader's charges are left out where their basins are in doubt. Löwdin's depend on the projection, and show only trends.", "added_atoms": [{"atoms": "8 Br, bonded to 2 Al and 1 Ni", "height_over_those_Å": 2.05, "Bader_charge_e": -0.67, "Löwdin_charge_e": -0.12, "Br–Ni": {"length_Å": 2.451, "ICOHP_eV": -1.12, "ICOBI": 0.2}, "Br–Al": {"length_Å": 2.639, "ICOHP_eV": -2.69, "ICOBI": 0.37}}], "lowest_and_highest_added_atom_over_the_starting_top_Å": [1.97, 1.97], "mean_distance_to_the_nearest_like_added_atom_Å": {"Br": 3.45}, "the_surface's_atoms": [{"atoms": "8 Al, bonded to 2 Br of the added atoms", "rise_Å": 0.02, "Bader_charge_e": [1.51, 1.97], "change_of_Löwdin_charge_e": 0.17, "back_bonds_an_atom": {"before": 6.0, "kept": 6.0}, "kept_back_bonds": {"to": "Ni", "length_Å": [2.508, 2.496], "ICOHP_eV": [-1.42, -1.32], "ICOBI": [0.242, 0.207]}}, {"atoms": "8 Ni, bonded to 1 Br of the added atoms", "rise_Å": -0.07, "Bader_charge_e": [-1.81, -1.59], "change_of_Löwdin_charge_e": -0.01, "back_bonds_an_atom": {"before": 6.0, "kept": 6.0, "new": {"Ni": 1.0}}, "kept_back_bonds": {"to": "Al", "length_Å": [2.448, 2.448], "ICOHP_eV": [-1.56, -1.46], "ICOBI": [0.263, 0.23]}}], "broken_back_bonds_in_the_cell": 0}, "levels_eV": {"work_function_before_and_after": {"r²SCAN+rVV10": [4.87, 4.71], "RPBE": [4.62, 4.45], "rev-vdW-DF2": [4.89, 4.78]}, "its_change": {"r²SCAN+rVV10": -0.16, "RPBE": -0.17, "rev-vdW-DF2": -0.11}}, "other_structures": {"others_that_r²SCAN+rVV10_relaxed_to_within_0.01_to_0.2_eV_a_cell": 0, "some_with_other_sites_or_bonds (which needn't be the next lowest)": [{"r²SCAN+rVV10_energy_above_this_one_eV_a_cell": 0.24, "added_atoms": "3 Br bonded to 1 Al and 1 Ni; 2 Br bonded to 1 Al and 2 Ni; 2 Br bonded to 2 Al; 1 Br bonded to 1 Al. Broken bonds of the surface's own: 9. New ones: 5."}]}, "structure": {"about": "Relaxed in r²SCAN+rVV10, in Cartesian Å, and without its 32 deepest atoms.", "cell": [[11.43, 0.0, 0.0], [-5.715, 8.082, 0.0], [0.0, 0.0, 26.0]], "added": ["Br -2.86 5.01 10.11", "Br 2.86 5.01 10.11", "Br 8.57 0.97 10.11", "Br 2.86 0.97 10.11", "Br 0.00 7.12 10.11", "Br 5.71 3.07 10.11", "Br 0.00 3.07 10.11", "Br 5.71 7.12 10.11"], "others": ["Al 7.14 2.02 8.16", "Al 1.43 6.06 8.16", "Al 1.43 2.02 8.16", "Al -1.43 6.06 8.15", "Al -4.29 6.06 8.15", "Al 4.29 2.02 8.15", "Al 4.29 6.06 8.15", "Al -1.43 2.02 8.15", "Ni 8.57 4.01 7.87", "Ni -2.86 8.05 7.87", "Ni 2.86 4.01 7.87", "Ni 2.86 8.05 7.87", "Ni 5.71 0.03 7.87", "Ni 5.71 4.07 7.87", "Ni 0.00 0.03 7.87", "Ni 0.00 4.07 7.87", "Ni 2.86 2.03 6.10", "Ni 5.71 2.01 6.10", "Ni 0.00 6.05 6.10", "Ni 2.86 6.08 6.10", "Ni 8.57 2.03 6.10", "Ni -2.86 6.08 6.10", "Ni 5.72 6.05 6.10", "Ni 0.00 2.01 6.10", "Al 7.14 4.04 5.99", "Al 1.43 0.00 5.99", "Al 4.29 0.00 5.99", "Al 4.29 4.04 5.99", "Al 7.14 0.00 5.99", "Al 10.00 0.00 5.99", "Al -1.43 4.04 5.99", "Al 1.43 4.04 5.99"]}, "run_times": ["r²SCAN+rVV10 relaxation of the starting surface in our DFT code, with other functionals' single points (64 atoms): 1,199 s on 16 vCPUs (AMD EPYC).", "r²SCAN+rVV10 relaxations of a gas in our DFT code, with other functionals' single points, 7 runs (1 to 4 atoms): 29 to 1,673 s each on 8 vCPUs (AMD EPYC).", "relaxations with the treatment undone, on the learned potential PET-MAD-S (1.6): 19 s on 32 vCPUs (AMD EPYC 9755).", "r²SCAN+rVV10 relaxations of the surfaces that products leave behind, in our DFT code, with other functionals' single points, 2 runs (63 to 68 atoms): 813 to 2,057 s each on 32 vCPUs (Intel Xeon).", "basin hopping on the learned potentials PET-MAD-XS and PET-MAD-S (1.6), 2 runs (72 atoms): 718 to 738 s each on 16 vCPUs (AMD EPYC).", "r²SCAN+rVV10 relaxations of a coverage's candidates in our DFT code, with other functionals' single points, 2 runs (72 atoms): 1,592 to 1,779 s each on 32 vCPUs (AMD EPYC, Intel Xeon).", "relaxations with a learned potential, and not DFT, 2 runs (72 atoms): 1 s each on one shared H100."]}